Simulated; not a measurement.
{"series": "A free film of a compound in the phase polar orthorhombic (Pca2₁) with (111) faces, 5 layers of cations thick, at its crystal's own lattice, with 1 × (HCl taken up) on each face of the cell", "what_changes": "the compound", "about": "These values are gathered from the members' own records, and the series may have further members that aren't given here. A pair of members is compared in the methods that have both. The methods disagree on it if two put it in opposite orders, each by more than any stated margin, and it's otherwise too close to tell if one is within that margin. Signs are counted likewise. A percentage is null where the mean size is within the margin. Agreement between methods doesn't show that they're right.", "quantities": [{"quantity": "the film's energy over the compound's usual crystal, against free HCl at 0 K, in meV per cation", "methods_and_checks": ["Single points, in VASP unless another code is named, on r²SCAN+rVV10 structures that the learned potential PET-MAD searched, at 0 K with static nuclei. One-shot HSE06 is HSE06's energy and levels on r²SCAN+rVV10's orbitals, without self-consistency. It hasn't been checked against measurements. A search with twice the effort, from another seed, found a lower form, by over 0.02 J/m², in 3 of 34 films with an ending or moved ions that keep their phase. The largest gain was 0.09 J/m², or 8% of their mean surface energy. The records give the forms so found, but a film with no such start may have missed as much."], "members": [{"member": "HfO2", "note": "Its faces have over 11 μC/cm² of uncancelled charge.", "r²SCAN+rVV10": 335.9, "r²SCAN": 297.2, "PBEsol": 280.7, "LDA": 303.3, "one-shot HSE06": 278.9}, {"member": "ZrO2", "note": "A film that we count as having left this phase is 0.05 J/m² lower in r²SCAN+rVV10. Its faces have over 11 μC/cm² of uncancelled charge.", "r²SCAN+rVV10": 290.3, "r²SCAN": 254.2, "PBEsol": 246.1, "LDA": 264.2, "one-shot HSE06": 245.3}, {"member": "Hf0.5Zr0.5O2", "note": "Its faces have over 11 μC/cm² of uncancelled charge.", "r²SCAN+rVV10": 310.5, "r²SCAN": 273.4, "PBEsol": 260.2, "LDA": 278.6, "one-shot HSE06": 260.3}], "agreement": {"margin": 3.0, "all methods": {"on_each_member's_sign": {"agree": 3, "disagree": 0}, "on_each_pair's_order": {"agree": 3, "disagree": 0}}, "r²SCAN against r²SCAN+rVV10": {"on_each_member's_sign": {"agree": 3, "disagree": 0}, "on_each_pair's_order": {"agree": 3, "disagree": 0}, "mean_difference": -37.3, "mean_absolute_difference_as_percent_of_the_mean_size": 11.9, "mean_absolute_difference_in_changes_between_members_as_percent_of_their_mean_size": 5.7}, "PBEsol against r²SCAN+rVV10": {"on_each_member's_sign": {"agree": 3, "disagree": 0}, "on_each_pair's_order": {"agree": 3, "disagree": 0}, "mean_difference": -49.9, "mean_absolute_difference_as_percent_of_the_mean_size": 16.0, "mean_absolute_difference_in_changes_between_members_as_percent_of_their_mean_size": 24.1}, "LDA against r²SCAN+rVV10": {"on_each_member's_sign": {"agree": 3, "disagree": 0}, "on_each_pair's_order": {"agree": 3, "disagree": 0}, "mean_difference": -30.2, "mean_absolute_difference_as_percent_of_the_mean_size": 9.7, "mean_absolute_difference_in_changes_between_members_as_percent_of_their_mean_size": 14.3}, "one-shot HSE06 against r²SCAN+rVV10": {"on_each_member's_sign": {"agree": 3, "disagree": 0}, "on_each_pair's_order": {"agree": 3, "disagree": 0}, "mean_difference": -50.7, "mean_absolute_difference_as_percent_of_the_mean_size": 16.2, "mean_absolute_difference_in_changes_between_members_as_percent_of_their_mean_size": 26.3}}}, {"quantity": "the film's gap, in eV", "methods_and_checks": ["Single points, in VASP unless another code is named, on r²SCAN+rVV10 structures that the learned potential PET-MAD searched, at 0 K with static nuclei. One-shot HSE06 is HSE06's energy and levels on r²SCAN+rVV10's orbitals, without self-consistency. The crystals' ionisation energies in HSE06, one-shot or self-consistent, against 9 from photoemission on oxides and GaN: 7% off on average (our mark is 10%), and 3 are too large in size; the changes between them are 71% off (mark 50%), and 24 of 27 go the right way. This missed our marks. A search with twice the effort, from another seed, found a lower form, by over 0.02 J/m², in 3 of 34 films with an ending or moved ions that keep their phase. The largest gain was 0.09 J/m², or 8% of their mean surface energy. The records give the forms so found, but a film with no such start may have missed as much. With hydrogen on the faces, the levels depend on which of several nearly tied arrangements is lowest. In 33 of our first 94 watered films with several forms, those within 0.1 eV of each other differed by over 0.5 eV in the vacuum's step, and by up to 1.9 eV, or 30% of an ionisation energy. One-shot gaps are wider than self-consistent ones by 10% in TiO2, 32% in CeO2, and within 5% of them in our other compounds that had both."], "members": [{"member": "HfO2", "note": "Its faces have over 11 μC/cm² of uncancelled charge.", "r²SCAN+rVV10": 2.61, "one-shot HSE06": 3.79}, {"member": "ZrO2", "note": "A film that we count as having left this phase is 0.05 J/m² lower in r²SCAN+rVV10. Its faces have over 11 μC/cm² of uncancelled charge.", "r²SCAN+rVV10": 3.02, "one-shot HSE06": 4.18}, {"member": "Hf0.5Zr0.5O2", "note": "Its faces have over 11 μC/cm² of uncancelled charge.", "r²SCAN+rVV10": 2.95, "one-shot HSE06": 4.12}], "agreement": {"margin": 0.05, "one-shot HSE06 against r²SCAN+rVV10": {"on_each_member's_sign": {"agree": 3, "disagree": 0}, "on_each_pair's_order": {"agree": 3, "disagree": 0}, "mean_difference": 1.17, "mean_absolute_difference_as_percent_of_the_mean_size": 40.9, "mean_absolute_difference_in_changes_between_members_as_percent_of_their_mean_size": 4.9}}}, {"quantity": "the energy of the change from the bare film, against free HCl at 0 K, in eV for each (HCl taken up)", "methods_and_checks": ["Single points, in VASP unless another code is named, on r²SCAN+rVV10 structures that the learned potential PET-MAD searched, at 0 K with static nuclei. One-shot HSE06 is HSE06's energy and levels on r²SCAN+rVV10's orbitals, without self-consistency. It hasn't been checked against measurements. A search with twice the effort, from another seed, found a lower form, by over 0.02 J/m², in 3 of 34 films with an ending or moved ions that keep their phase. The largest gain was 0.09 J/m², or 8% of their mean surface energy. The records give the forms so found, but a film with no such start may have missed as much."], "members": [{"member": "HfO2", "note": "Its faces have over 11 μC/cm² of uncancelled charge.", "r²SCAN+rVV10": -2.032, "r²SCAN": -1.855, "PBEsol": -1.779, "LDA": -2.131, "one-shot HSE06": -1.733}, {"member": "ZrO2", "note": "A film that we count as having left this phase is 0.05 J/m² lower in r²SCAN+rVV10. Its faces have over 11 μC/cm² of uncancelled charge.", "r²SCAN+rVV10": -1.982, "r²SCAN": -1.809, "PBEsol": -1.749, "LDA": -2.14, "one-shot HSE06": -1.728}, {"member": "Hf0.5Zr0.5O2", "note": "Its faces have over 11 μC/cm² of uncancelled charge.", "r²SCAN+rVV10": -1.991, "r²SCAN": -1.817, "PBEsol": -1.775, "LDA": -2.152, "one-shot HSE06": -1.728}], "agreement": {"margin": 0.03, "all methods": {"on_each_member's_sign": {"agree": 3, "disagree": 0}, "on_each_pair's_order": {"agree": 0, "disagree": 0, "too_close_to_tell": 3}}, "r²SCAN against r²SCAN+rVV10": {"on_each_member's_sign": {"agree": 3, "disagree": 0}, "on_each_pair's_order": {"agree": 2, "disagree": 0, "too_close_to_tell": 1}, "mean_difference": 0.175, "mean_absolute_difference_as_percent_of_the_mean_size": 8.7, "mean_absolute_difference_in_changes_between_members_as_percent_of_their_mean_size": 8.0}, "PBEsol against r²SCAN+rVV10": {"on_each_member's_sign": {"agree": 3, "disagree": 0}, "on_each_pair's_order": {"agree": 0, "disagree": 0, "too_close_to_tell": 3}, "mean_difference": 0.234, "mean_absolute_difference_as_percent_of_the_mean_size": 11.7, "mean_absolute_difference_in_changes_between_members_as_percent_of_their_mean_size": 74.0}, "LDA against r²SCAN+rVV10": {"on_each_member's_sign": {"agree": 3, "disagree": 0}, "on_each_pair's_order": {"agree": 0, "disagree": 0, "too_close_to_tell": 3}, "mean_difference": -0.139, "mean_absolute_difference_as_percent_of_the_mean_size": 7.0, "mean_absolute_difference_in_changes_between_members_as_percent_of_their_mean_size": 124.0}, "one-shot HSE06 against r²SCAN+rVV10": {"on_each_member's_sign": {"agree": 3, "disagree": 0}, "on_each_pair's_order": {"agree": 0, "disagree": 0, "too_close_to_tell": 3}, "mean_difference": 0.272, "mean_absolute_difference_as_percent_of_the_mean_size": 13.6, "mean_absolute_difference_in_changes_between_members_as_percent_of_their_mean_size": 90.0}}}, {"quantity": "the vacuum's level beside the polarisation's negative face, over that beside its positive one, in eV", "methods_and_checks": ["Single points, in VASP unless another code is named, on r²SCAN+rVV10 structures that the learned potential PET-MAD searched, at 0 K with static nuclei. One-shot HSE06 is HSE06's energy and levels on r²SCAN+rVV10's orbitals, without self-consistency. It hasn't been checked against measurements. A search with twice the effort, from another seed, found a lower form, by over 0.02 J/m², in 3 of 34 films with an ending or moved ions that keep their phase. The largest gain was 0.09 J/m², or 8% of their mean surface energy. The records give the forms so found, but a film with no such start may have missed as much. With hydrogen on the faces, the levels depend on which of several nearly tied arrangements is lowest. In 33 of our first 94 watered films with several forms, those within 0.1 eV of each other differed by over 0.5 eV in the vacuum's step, and by up to 1.9 eV, or 30% of an ionisation energy."], "members": [{"member": "HfO2", "note": "Its faces have over 11 μC/cm² of uncancelled charge.", "r²SCAN+rVV10": 2.35, "r²SCAN": 2.36, "PBEsol": 2.13, "LDA": 2.11}, {"member": "ZrO2", "note": "A film that we count as having left this phase is 0.05 J/m² lower in r²SCAN+rVV10. Its faces have over 11 μC/cm² of uncancelled charge.", "r²SCAN+rVV10": 1.35, "r²SCAN": 1.35, "PBEsol": 1.21, "LDA": 1.23}, {"member": "Hf0.5Zr0.5O2", "note": "Its faces have over 11 μC/cm² of uncancelled charge.", "r²SCAN+rVV10": 1.6, "r²SCAN": 1.6, "PBEsol": 1.44, "LDA": 1.45}], "agreement": {"margin": 0.05, "all methods": {"on_each_member's_sign": {"agree": 3, "disagree": 0}, "on_each_pair's_order": {"agree": 3, "disagree": 0}}, "r²SCAN against r²SCAN+rVV10": {"on_each_member's_sign": {"agree": 3, "disagree": 0}, "on_each_pair's_order": {"agree": 3, "disagree": 0}, "mean_difference": 0.00333, "mean_absolute_difference_as_percent_of_the_mean_size": 0.2, "mean_absolute_difference_in_changes_between_members_as_percent_of_their_mean_size": 1.0}, "PBEsol against r²SCAN+rVV10": {"on_each_member's_sign": {"agree": 3, "disagree": 0}, "on_each_pair's_order": {"agree": 3, "disagree": 0}, "mean_difference": -0.173, "mean_absolute_difference_as_percent_of_the_mean_size": 9.8, "mean_absolute_difference_in_changes_between_members_as_percent_of_their_mean_size": 8.0}, "LDA against r²SCAN+rVV10": {"on_each_member's_sign": {"agree": 3, "disagree": 0}, "on_each_pair's_order": {"agree": 3, "disagree": 0}, "mean_difference": -0.17, "mean_absolute_difference_as_percent_of_the_mean_size": 9.6, "mean_absolute_difference_in_changes_between_members_as_percent_of_their_mean_size": 12.0}}}, {"quantity": "the polar shift in the film's middle, as a percentage of the crystal's", "methods_and_checks": ["Single points, in VASP unless another code is named, on r²SCAN+rVV10 structures that the learned potential PET-MAD searched, at 0 K with static nuclei. One-shot HSE06 is HSE06's energy and levels on r²SCAN+rVV10's orbitals, without self-consistency. It hasn't been checked against measurements. A search with twice the effort, from another seed, found a lower form, by over 0.02 J/m², in 3 of 34 films with an ending or moved ions that keep their phase. The largest gain was 0.09 J/m², or 8% of their mean surface energy. The records give the forms so found, but a film with no such start may have missed as much. With hydrogen on the faces, the levels depend on which of several nearly tied arrangements is lowest. In 33 of our first 94 watered films with several forms, those within 0.1 eV of each other differed by over 0.5 eV in the vacuum's step, and by up to 1.9 eV, or 30% of an ionisation energy."], "members": [{"member": "HfO2", "note": "Its faces have over 11 μC/cm² of uncancelled charge.", "r²SCAN+rVV10": 73.0}, {"member": "ZrO2", "note": "A film that we count as having left this phase is 0.05 J/m² lower in r²SCAN+rVV10. Its faces have over 11 μC/cm² of uncancelled charge.", "r²SCAN+rVV10": 64.0}, {"member": "Hf0.5Zr0.5O2", "note": "Its faces have over 11 μC/cm² of uncancelled charge.", "r²SCAN+rVV10": 71.0}]}]}